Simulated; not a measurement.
{"formula": "Ba2CaAu3Bi4", "space_group": "P-4m2", "property": "Bader charges", "method": {"name": "r²SCAN+rVV10, with Bader's analysis of the density", "program": "our DFT code", "known_error": "In our tests on over 100 crystals, our DFT code's and VASP's mean charges of an element differed by 0.01 e in the median, and by about 0.3 e at most, in perchlorates, where our DFT code's match a calculation with all the electrons."}, "notes": ["Sites are numbered by element in the order of the structure's list, and are given only where an element's atoms differ by 0.05 e or more.", "A Bader charge is not an oxidation state: in a salt it's usually smaller, and in an alloy it also counts how the atoms share the space.", "Our own script averages the atoms' charges, and gives any maximum of the density on a bond between two like atoms of a non-metal or metalloid to those atoms.", "Electrons between the atoms, as in an electride, count as an atom's unless the density has a maximum there.", "The values leave out spin–orbit coupling."], "structure": {"cell": {"a": 4.921, "c": 12.447}, "sites": [["Ba", "2g", 0, 0.5, 0.2637], ["Ca", "1a", 0, 0, 0], ["Au", "1b", 0.5, 0.5, 0], ["Au", "2g", 0, 0.5, 0.6288], ["Bi", "1c", 0.5, 0.5, 0.5], ["Bi", "1d", 0, 0, 0.5], ["Bi", "2g", 0, 0.5, 0.8533]], "relaxed_in": "r²SCAN+rVV10", "starting_structure": "a calculated one from the Alexandria database"}, "values": {"mean_charges_e": {"Ba": 1.34, "Ca": 1.35, "Au": -0.83, "Bi": -0.38}, "charges_of_unlike_sites_e": {"Bi1": 0.05, "Bi2": 0.04, "Bi3": -0.81}, "mean_basin_volumes_Å3": {"Ba": 29.4, "Ca": 15.1, "Au": 30.2, "Bi": 34.2}}, "ground_state": {"method": "r²SCAN+rVV10", "program": "our DFT code", "energy_above_hull_meV_per_atom": 84, "magnetic_order": "none"}, "run_times": {"this_property": ["Our DFT code, r²SCAN+rVV10 single point with Bader charges (10 atoms, 294 k-points): 36 s on 4 vCPUs (AMD EPYC)."]}}